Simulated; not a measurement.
{"formula": "V6O11", "space_group": "P-1", "property": "vacancy", "of": {"defect": "V vacancy", "site": ["V", "2i", 0.192, 0.7963, 0.0646], "charge": 0}, "method": {"name": "r²SCAN+U (U = 1 eV on V) supercell, relaxed in a fixed cell", "program": "dft", "known_error": ""}, "notes": ["It is in a ferromagnetic supercell of 102 atoms that repeats every 10.1 Å.", "With a U, the energy of elemental V has a shift that is fitted to measured formation enthalpies.", "In the compound the chemical potential of V is at most its element's, and wherever it is lower, the vacancy costs less by as much.", "Only the neutral defect was calculated, though in a crystal with a gap a charged one may cost less.", "An element's sites are numbered in the order in which the structure lists them.", "The remaining notes are on the crystal's structure and ground state.", "In our tests on oxides, the gap in r²SCAN with a U missed measured ones by 0.5 eV on average, and was about as often too wide as too narrow.", "r²SCAN+U can choose the wrong magnetic order, or give one to a crystal that really has none."], "caution": "The crystal's structure or ground state is in some doubt; see the notes after the results.", "structure": {"cell": {"a": 5.477, "b": 6.959, "c": 9.631, "alpha": 89.21, "beta": 80.3, "gamma": 72.09}, "sites": [["V", "2i", 0.1772, 0.2991, 0.0697], ["V", "2i", 0.192, 0.7963, 0.0646], ["V", "2i", 0.241, 0.3538, 0.4125], ["V", "2i", 0.2378, 0.8563, 0.4219], ["V", "2i", 0.2902, 0.9394, 0.7634], ["V", "2i", 0.2996, 0.4245, 0.7482], ["O", "2i", 0.009, 0.5945, 0.1093], ["O", "2i", 0.0617, 0.9168, 0.2453], ["O", "2i", 0.0944, 0.1407, 0.471], ["O", "2i", 0.1246, 0.482, 0.6095], ["O", "2i", 0.184, 0.6994, 0.8568], ["O", "2i", 0.205, 0.0471, 0.9715], ["O", "2i", 0.3369, 0.2385, 0.2101], ["O", "2i", 0.366, 0.5771, 0.3457], ["O", "2i", 0.4053, 0.8041, 0.5721], ["O", "2i", 0.4426, 0.1433, 0.705], ["O", "2i", 0.4812, 0.3209, 0.9349]], "relaxed_in": "r²SCAN+U (U = 1 eV on V)", "starting_structure": "a calculated one from the Materials Project"}, "values": {"formation_energy_with_its_atom_put_in_its_element_eV": 4.18, "element_as": "V's fitted energy", "change_of_net_moment_muB": -5.0}, "ground_state": {"method": "r²SCAN+U", "program": "dft", "energy_above_hull_meV_per_atom": 0, "magnetic_order": "ferromagnetic"}, "notes_on_the_results": {"notes": ["Of the sites that DFT relaxed, the cheapest is V2.", "Relaxing moves the nearest atoms: 4 O by 0.19 Å outwards on average.", "The crystal's gap in r²SCAN+U is 0.39 eV, and the vacancy leaves no level deep in it, and no free electrons or holes.", "If V's charge in the crystal is +4, as was assumed, its vacancy leaves four holes. A U can hold them on single atoms, so relaxations were started with them on chosen atoms, and with none chosen. In the lowest, they go mainly to 1 V at 3.0 Å, 1 V at 3.1 Å, 1 V at 3.3 Å and 1 V at 4.4 Å from the empty site. The moment within those atoms' spheres is 0.2 to 0.9 μB, against 0.9 to 1.4 in the crystal. Of the three starts, two ended in that state. The start on 1 V at 3.0 Å, 1 V at 4.4 Å, 1 V at 4.5 Å and 1 V at 5.0 Å ended with them on 1 V at 3.0 Å, 1 V at 3.3 Å, 1 V at 4.4 Å and 1 V at 5.4 Å, at about the same energy. No start put a lone hole on a single anion. Other placements may be lower.", "The vacancy is set against the supercell relaxed without it, which lies 0.05 eV above the undistorted crystal. One V lies 7.3 Å away, about as far as the supercell reaches, yet its bond to one O, which is 5.6 Å from the defect, goes from 2.13 to 2.24 Å. So the distortion may be that of the defect and its copies together, and a lone one's may differ. A learned potential (PET-OMat) gave DFT its first guesses, and found no other low minimum by pushing the atoms around this vacancy. Five further starting structures for DFT, on one of the sites, had a new bond or two between the vacancy's anions, or one anion moved into the empty site. One of the first kind gave the lowest form, though those anions moved apart again. Such a starting structure might lower another site too. Also relaxed: V2 from its first guess, 0.05 eV higher (its largest move is V's 0.28 Å); V2 from a starting structure with an anion in the empty site, 0.10 eV higher (its largest move is O's 0.24 Å); V2 from a starting structure with bonded anions, 0.14 eV higher (its largest move is O's 0.24 Å); V1, 0.15 eV higher; V2 from a starting structure with bonded anions, 0.27 eV higher; V6, 0.42 eV higher; V5, 0.54 eV higher; V3, 0.82 eV higher. A further site was relaxed only with that potential, which puts V4 higher, though it can misrank them.", "The remaining notes are on the crystal's structure and ground state.", "Learned potentials relaxed some other structures of this formula and put them higher, and DFT didn't calculate them, so one may still be lower."]}, "run_times": {"this_property": ["The learned potential PET-OMat, relaxations of a supercell with a vacancy (101 atoms, 6 defect positions): 3.7 min on 16 vCPUs (AMD EPYC).", "r²SCAN+U relaxation in a fixed cell, 25 runs (12 k-points, spin-polarised): from 6.7 min (101 atoms, 8 steps) to 47 min (101 atoms, 32 steps) on 16 vCPUs, summing to 6.7 h.", "r²SCAN+U single point, 7 runs (spin-polarised): from 24 s (34 atoms, 36 k-points) to 13 min (102 atoms, 48 k-points) on 16 vCPUs, summing to 45 min.", "r²SCAN+U relaxation in a fixed cell, 8 runs (101 atoms, 12 k-points, spin-polarised): from 9.0 min (18 steps) to 29 min (51 steps) on 16 vCPUs (AMD EPYC), summing to 2.5 h.", "r²SCAN+U single point (101 atoms, 48 k-points, spin-polarised): 5.4 min on 16 vCPUs (AMD EPYC).", "Together these used 161 vCPU-hours.", "Its runs, timed or not, include those on the perfect crystal, but not any shared ones behind its element's energy."]}}